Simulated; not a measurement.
{"formula": "K4Ni3O6", "space_group": "P1", "property": "surface energy and band edges", "of": {"face": "(1 1 0)", "terminations": ["K, with K at 0.24 Å and 2 O at 0.96 Å beneath it as cut", "K, with K at 0.32 Å and 2 O at 1.01 Å beneath it as cut"]}, "method": {"name": "r²SCAN+U (U = 2.4 eV on Ni) on a slab", "program": "dft"}, "notes": ["The cut breaks 16.9 K–O (2.80 to 3.32 Å) bonds per nm², for the two new faces together.", "The slab's two sides differ, so its energy and stress are their means, and any pair of numbers is in the order of the terminations.", "With a U, the d or f electrons at a face may have several states, and no other was sought.", "The slab is bare and stoichiometric. A learned potential (PET-OMat) chose its cut.", "The remaining notes are on the crystal's structure and ground state.", "In our tests on oxides, the gap in r²SCAN with a U missed measured ones by 0.5 eV on average, and was about as often too wide as too narrow.", "r²SCAN+U can choose the wrong magnetic order, or give one to a crystal that really has none.", "With a U, an order of the d orbitals can distort a crystal far more than it really does."], "caution": "Some of these results are doubtful; see the notes after them.", "values": {"mean_surface_energy_J_per_m2": null, "ionisation_energy_eV": null, "electron_affinity_eV": null}, "structure": {"cell": {"a": 5.387, "b": 5.428, "c": 7.769, "alpha": 89.03, "beta": 88.28, "gamma": 68.44}, "sites": [["K", "1a", 0, 0, 0], ["K", "1a", 0.0225, 0.0316, 0.5078], ["K", "1a", 0.6586, 0.672, 0.2611], ["K", "1a", 0.6993, 0.7037, 0.7784], ["Ni", "1a", 0.3012, 0.3093, 0.223], ["Ni", "1a", 0.3516, 0.3512, 0.8925], ["Ni", "1a", 0.375, 0.3902, 0.5608], ["O", "1a", 0.0801, 0.4804, 0.0439], ["O", "1a", 0.1285, 0.5504, 0.3958], ["O", "1a", 0.2178, 0.6254, 0.7295], ["O", "1a", 0.48, 0.0749, 0.0479], ["O", "1a", 0.5269, 0.1497, 0.4003], ["O", "1a", 0.6168, 0.2207, 0.7354]], "relaxed_in": "r²SCAN+U (U = 2.4 eV on Ni)", "starting_structure": "a calculated one from the Materials Project", "slab": {"atoms": 130, "thickness_A": 22.3, "surface_cell": {"a": 9.81, "b": 9.92, "gamma": 103.9}}}, "ground_state": {"method": "r²SCAN+U", "program": "dft", "energy_above_hull_meV_per_atom": 1, "magnetic_order": "antiferromagnetic"}, "notes_on_the_results": {"notes": ["As cut, the slab has an electric field inside, from a polar cut or from charge that passes between its sides, and it wasn't relaxed. Another termination of this face needn't have one. Such a field tilts a slab's levels, and makes its energy depend on its thickness. So its figures are unreliable, and none is given as a value.", "The remaining notes are on the crystal's structure and ground state.", "The crystal's relaxation began in space group C2/m with 13 atoms in the primitive cell, and didn't keep that symmetry."], "on_the_method": {"known_error": "None applies, since it gives no value."}}, "run_times": {"this_property": ["The learned potential PET-OMat, first guess at the structure, which DFT may not use (26 atoms): 19 s on 4 vCPUs (AMD EPYC).", "The learned potential PET-OMat, screening and relaxations of candidate slabs, 4 runs: from 2.2 min (at most 96 atoms, 1 face) to 5.0 min (at most 96 atoms, 10 faces) on 16 vCPUs (AMD EPYC), summing to 14 min.", "r²SCAN+U single point, 6 runs (spin-polarised): from 42 s (26 atoms, 63 k-points) to 18 min (130 atoms, 9 k-points, cell with vacuum) on 16 vCPUs (Intel Xeon), summing to 36 min.", "r²SCAN+U single point with band energies, 2 runs (26 atoms, bands at 1 k-point, spin-polarised): 17 s (24 k-points) and 59 s (54 k-points) on 16 vCPUs (Intel Xeon).", "HSE06 single point with band energies (26 atoms, 24 k-points, bands at 1 k-point, spin-polarised): 2.5 min on 16 vCPUs (Intel Xeon).", "Together these used 14 vCPU-hours.", "These runs were for 3 cuts of its faces together."]}}